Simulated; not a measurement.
{"formula": "CdMn2O4", "space_group": "I4_1/amd", "property": "refractive index and optical absorption", "method": {"name": "r²SCAN+U by independent particles, moved to HSE06's gap, without excitons, local fields, phonons or spin–orbit coupling", "program": "dft", "known_error": "We have no test on magnets, and in our tests on 54 other crystals with direct gaps over 1.2 eV, it missed the refractive index measured below the gap by 3% on average."}, "notes": ["In a magnet one shift for all transitions is crude, and those within an ion's own shell, which colour many such crystals, are missing. Its magnetic order, with its orbitals, has less symmetry than the given structure, and so adds to any difference between polarisations. Domains, or warmth, would average that part out.", "The onsets share the error of HSE06's gap. In our tests on 44 magnetic insulators of 3d metals, HSE06 missed the measured gap, mostly an edge of absorption, by 0.7 eV on average, and was usually too wide.", "Coordinates of k are in the reciprocal axes of the conventional cell.", "The remaining notes are on the crystal's structure and ground state.", "In our tests on oxides, the gap in r²SCAN with a U missed measured ones by 0.5 eV on average, and was about as often too wide as too narrow.", "r²SCAN+U can choose the wrong magnetic order, or give one to a crystal that really has none."], "caution": "Some of these results are doubtful; see the notes after them.", "values": {"refractive_index_at_long_wavelengths": 2.13, "electronic_permittivity": 4.53, "refractive_index_at_589_nm": 2.22, "refractive_index_at_589_nm_by_polarisation": {"across c": 2.29, "along c": 2.06}, "birefringence_at_long_wavelengths": 0.246, "birefringence_at_589_nm": 0.255, "abbe_number": 15, "onset_of_direct_absorption_at_1_per_μm_eV": 2.98, "onset_above_band_gap_eV": 0.11, "onset_of_direct_absorption_at_10_per_μm_eV": 4.56, "direct_absorption_at_589_nm_per_μm": 0, "efficiency_of_an_ideal_solar_cell_0.5_μm_thick_by_direct_absorption_percent": 4.5}, "structure": {"origin_choice": 2, "cell": {"a": 5.837, "c": 9.866}, "sites": [["Cd", "4a", 0, 0.75, 0.125], ["Mn", "8d", 0, 0, 0.5], ["O", "16h", 0, 0.0335, 0.2656]], "relaxed_in": "r²SCAN+U (U = 1.7 eV on Mn)", "starting_structure": "a calculated one from the Materials Project"}, "ground_state": {"method": "r²SCAN+U", "program": "dft", "energy_above_hull_meV_per_atom": 0, "magnetic_order": "antiferromagnetic"}, "notes_on_the_results": {"notes": ["Every transition is moved up by 1.39 eV, which makes the least direct gap 2.98 eV, as in HSE06. The band gap in HSE06 is 2.87 eV, and without phonons nothing is absorbed between the two.", "The transition across r²SCAN+U's least direct gap, at a point near k = (0.47, 0.47, 0.47), is weak: its Kane energy 2|p|²/m is 0.19 eV, as a mean over polarisations (0.00 across c and 0.57 along c). The first transition at that point whose mean Kane energy is 1 eV or more lies 2.18 eV higher.", "Some polarisation reaches 1 per μm at 2.98 eV, and at 3.20 eV all of them do, a spread of 0.21 eV. By axis, it is first reached at 3.18 eV across c and 2.98 eV along c.", "Up to 10 eV, the mean ε₂, smoothed, has peaks of 1.1 at 3.5 eV, 5.8 at 6.1 eV, 5.5 at 6.6 eV and 5.3 at 7.5 eV.", "Sunlight (AM1.5G) offers 2.6 mA/cm² above the band gap of 2.87 eV, of which a film 500 nm thick on a mirror, with no reflection at its front, absorbs 1.9 by direct transitions. With only the radiative loss of a perfect absorber with that gap, a film's efficiency would be 4.5%.", "The order of its spins splits polarisations that the given structure makes alike, so the spread of the onsets is unsure, and the birefringence may owe something to that order.", "The remaining notes are on the crystal's structure and ground state.", "Learned potentials relaxed some other structures of this formula and put them higher, and DFT didn't calculate them, so one may still be lower.", "In its magnetic order, a distortion strains the crystal by up to 0.6%, which is averaged out in the structure that is given."]}, "run_times": {"this_property": ["HSE06 single point with band energies (14 atoms, 4×4×4 k-mesh, bands at 6 k-points, spin-polarised): 50 s on 16 vCPUs (AMD EPYC).", "r²SCAN+U single point with independent-particle optics, 2 runs (14 atoms, 245 k-points, spin-polarised): 35 s (1 k-point for the optics, 40 empty bands) and 9.2 min (59 empty bands) on 16 vCPUs (AMD EPYC).", "Together these used 2.8 vCPU-hours."]}}